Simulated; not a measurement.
{"formula": "ScPd4In3", "space_group": "I4/mmm", "property": "relaxed structure and formation energy", "method": {"name": "r²SCAN", "program": "dft", "known_error": "On alloys and other crystals with few anions or none in our tests, it missed measured formation enthalpies by 0.05 eV per atom and volumes by 1.5% on average. Its competing phases and elements may have used one too. Put on one zero, their energies agreed within 0.13 meV per atom in nine of ten, but about one magnetic run in fifty ended in another state."}, "notes": ["A learned potential took the relaxation's first steps, and DFT finished it. No distortion of lower symmetry was looked for, except any that an order of spins or orbitals brings, so the crystal may be unstable against one.", "The hull is built from a list of measured and predicted phases of these elements, in the same method. Most of those were relaxed by a learned potential and then loosely by DFT, which in a few left the potential's cell as it was.", "In our tests the cohesive energies of 22 transition metals missed by 0.4 eV per atom on average, and a compound carries its elements' errors in proportion.", "The states at the Fermi level are averaged over about 0.1 eV.", "A label such as In1 counts that element's sites, in the structure's order.", "The formation energy is relative to hcp Sc (ferromagnetic in r²SCAN, unlike the real metal; the moments lower that metal by about 40 meV per Sc atom), fcc Pd (ferromagnetic in r²SCAN, unlike the real metal; the moments lower that metal by about 10 meV per Pd atom) and tetragonal In.", "Our list of phases has no other structure of this formula, so none was compared."], "structure": {"cell": {"a": 4.592, "c": 13.229}, "sites": [["Sc", "2a", 0, 0, 0], ["Pd", "8g", 0, 0.5, 0.125], ["In", "2b", 0, 0, 0.5], ["In", "4e", 0, 0, 0.2504]], "relaxed_in": "r²SCAN", "before_relaxation": {"source": "a calculated one from the Alexandria database", "space_group": "I4/mmm", "cell": {"a": 4.603, "c": 13.508}, "sites": [["Sc", "2a", 0, 0, 0], ["Pd", "8g", 0, 0.5, 0.1241], ["In", "2b", 0, 0, 0.5], ["In", "4e", 0, 0, 0.2495]]}}, "values": {"formation_energy_eV_per_atom": -0.732, "energy_above_hull_meV_per_atom": 0, "cohesive_energy_eV_per_atom": 4.18, "band_gap_eV": 0.0, "states_at_fermi_level_per_eV_per_atom": 0.33, "unenhanced_sommerfeld_coefficient_mJ_per_K2_per_mol_of_atoms": 0.78, "density_g_per_cm3": 9.71, "volume_Å3_per_atom": 17.43, "magnetic_order": "none", "dimensions_of_bonding": 3, "is_polar": false, "nearest_neighbours_Å": {"Pd–In": 2.83, "Sc–Pd": 2.83}, "neighbours": {"Sc": "8 Pd at 2.83 Å and 6 In (4 at 3.25 and 2 at 3.31 Å)", "Pd": "6 In at 2.83 Å, 2 Sc at 2.83 Å and 6 Pd (4 at 3.25 and 2 at 3.31 Å)", "In1": "8 Pd at 2.83 Å, 4 Sc at 3.25 Å and 2 In at 3.30 Å", "In2": "8 Pd at 2.83 Å, 5 In (4 at 3.25 and 1 at 3.30 Å) and 1 Sc at 3.31 Å"}, "lowest_mixture_of_other_formulas": [{"formula": "ScPd2In", "space_group": "Fm-3m", "share_of_atoms": 0.5, "formation_energy_eV_per_atom": -0.882, "structure_is_from": "the Materials Project"}, {"formula": "Pd13In9", "space_group": "P-3m1", "share_of_atoms": 0.262, "formation_energy_eV_per_atom": -0.588, "structure_is_by_analogy": true}, {"formula": "Pd2In3", "space_group": "P-3m1", "share_of_atoms": 0.238, "formation_energy_eV_per_atom": -0.556, "structure_is_from": "the Materials Project"}], "energy_above_that_mixture_meV_per_atom": -4}, "notes_on_the_results": {"notes": ["The relaxed crystal is itself among the listed phases, one from Alexandria.", "No lower state came from starting with parallel or opposed spins."]}, "run_times": {"relaxation_and_ground_state": ["The learned potential PET-MAD, first guess at the structure, which DFT may not use (8 atoms): 18 s on 4 vCPUs (AMD EPYC).", "r²SCAN single point, 9 runs: from 7 s (8 atoms, 75 k-points, spin-polarised) to 23 s (16 atoms, 128 k-points, spin-polarised, light settings) on 4 vCPUs (AMD EPYC), summing to 1.8 min.", "r²SCAN single point, 2 runs (16 atoms, spin-polarised, light settings): 12 s (128 k-points) and 18 s (144 k-points) on 16 vCPUs (AMD EPYC).", "r²SCAN relaxation (8 atoms, 256 k-points, 5 steps): 16 s on 4 vCPUs (AMD EPYC).", "r²SCAN single point with band energies (8 atoms, 288 k-points, bands at 153 k-points): 19 s on 4 vCPUs (AMD EPYC).", "Together these used 19 vCPU-minutes."]}}